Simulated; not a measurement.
{"material": "amorphous Mg₀.₆Zr₀.₄O₁.₄ on monolayer MoS₂", "family": "amorphous insulators on monolayer channels", "design": {"channel": "MoS2", "host": "Mg", "guest": "Zr", "share": 0.4, "nitrogen": 0}, "what": "one cell of amorphous Mg₀.₆Zr₀.₄O₁.₄", "formula": "Mg28Zr19O66", "method": "Quenched from the melt with the learned potential PET-MAD, which also gave the vibrations, and relaxed with its cell in r²SCAN (our DFT code). The gap with vibrations is from one snapshot, so its difference from the gap at rest is noisy. A gap is at Γ. It passes over one filled level for every 20 anions, and up to as many empty ones that are spread over fewer than ten atoms. The optical permittivity is from r²SCAN in VASP.", "check_against_measurements": {"summary": "This method failed its check, against 20 barriers for holes by photoemission on MoS₂ and WS₂ of one or more layers. A change of insulator was 1.31 eV off (root mean square), where 0.5 was allowed and predicting no change gives 1.28. The values were 1.0 eV off, and the worst, one each of TiO₂ and ZnO, 2.5 eV. Three changes of channel on silica were 0.95 eV off, against 0.57. Six conduction edges by internal photoemission were from 0.4 eV too low to 1.4 eV too high. These figures are from before hydrogen was tethered to the anions in the melt. The channel's gap, which the barrier for electrons subtracts, is unchecked, as are the density, the permittivity and the bonds.", "properties": {}}, "caveats": ["By our own rule, a cell is partly crystallised if its cations' strongest Bragg peak is over half a perfect crystal's. Glassy ones have 0.15 to 0.4 of it, and some lie between.", "The hybrid's gaps of these glasses can miss those of real films by about 2 eV either way. Silica's is 9.9 eV against a measured 8.9 (Afanas'ev and Stesmans, 2000)."], "quench_ps": 14.4, "partly_crystallised": false, "density_g_cm3": 3.899, "optical_permittivity_zz": 3.412, "gap_ev": {"r2scan": 4.108, "hse06": 5.12, "dielectric_dependent_pbe0": 6.25, "dielectric_dependent_pbe0_with_vibrations": 6.049}, "cations": {"Mg": {"anions_around": 4.821, "median_bond_angstrom": 2.034}, "Zr": {"anions_around": 5.737, "median_bond_angstrom": 2.086}}, "largest_force_left_ev_angstrom": 0.032, "structure_from_learned_potential": {"lattice_angstrom": [[11.398, 0.0, 0.0], [0.0, 11.398, 0.0], [0.0, 0.0, 11.398]], "sites_fractional": [["O", 0.9549, 0.7654, 0.5974], ["O", 0.6511, 0.4018, 0.0178], ["O", 0.5289, 0.2738, 0.7241], ["Mg", 0.2318, 0.2313, 0.206], ["O", 0.7846, 0.068, 0.5354], ["Zr", 0.5857, 0.1344, 0.8013], ["Mg", 0.8145, 0.6469, 0.1103], ["O", 0.2938, 0.3597, 0.3048], ["Zr", 0.4804, 0.0568, 0.2713], ["Zr", 0.0231, 0.1445, 0.0424], ["Zr", 0.1771, 0.6509, 0.0989], ["O", 0.4463, 0.2095, 0.187], ["O", 0.0428, 0.2253, 0.2149], ["O", 0.7427, 0.7161, 0.7067], ["O", 0.4591, 0.4958, 0.6214], ["Zr", 0.9185, 0.9527, 0.5205], ["Mg", 0.5456, 0.8866, 0.8241], ["Zr", 0.2279, 0.0889, 0.4771], ["O", 0.4426, 0.0403, 0.8437], ["Zr", 0.9789, 0.8659, 0.0603], ["O", 0.1641, 0.481, 0.5492], ["Mg", 0.9616, 0.5117, 0.9591], ["Mg", 0.9864, 0.5804, 0.268], ["Mg", 0.3965, 0.2833, 0.4233], ["O", 0.9245, 0.9351, 0.3422], ["O", 0.7976, 0.2921, 0.3415], ["O", 0.4781, 0.8116, 0.9807], ["O", 0.8526, 0.6653, 0.341], ["Mg", 0.6151, 0.3731, 0.6196], ["O", 0.6154, 0.0666, 0.3857], ["O", 0.6353, 0.6509, 0.0455], ["O", 0.8477, 0.4138, 0.8752], ["Mg", 0.2511, 0.39, 0.97], ["O", 0.2245, 0.9433, 0.5743], ["O", 0.3992, 0.1126, 0.4273], ["O", 0.6403, 0.6124, 0.5083], ["Zr", 0.3184, 0.8278, 0.6704], ["O", 0.1021, 0.0776, 0.9018], ["Mg", 0.4274, 0.4082, 0.7729], ["O", 0.4758, 0.7702, 0.7195], ["O", 0.6064, 0.9922, 0.6878], ["Mg", 0.1169, 0.0118, 0.7402], ["O", 0.2461, 0.9035, 0.8073], ["O", 0.509, 0.5397, 0.8667], ["O", 0.0228, 0.5954, 0.7775], ["Zr", 0.8021, 0.6665, 0.5134], ["Mg", 0.1914, 0.589, 0.8223], ["Mg", 0.306, 0.8572, 0.9622], ["Mg", 0.7946, 0.8277, 0.3019], ["O", 0.9903, 0.3054, 0.6631], ["O", 0.1635, 0.5669, 0.2547], ["O", 0.949, 0.0115, 0.6958], ["Zr", 0.4534, 0.7609, 0.3259], ["O", 0.3916, 0.2805, 0.9187], ["Mg", 0.5275, 0.5045, 0.4562], ["Mg", 0.7665, 0.2806, 0.9366], ["O", 0.3098, 0.0183, 0.0398], ["O", 0.6115, 0.0022, 0.1529], ["Zr", 0.1612, 0.3214, 0.6627], ["Zr", 0.6234, 0.9521, 0.5206], ["O", 0.6842, 0.9337, 0.926], ["O", 0.2909, 0.6718, 0.9407], ["Zr", 0.6961, 0.5267, 0.8998], ["O", 0.1308, 0.5154, 0.9884], ["Mg", 0.3342, 0.5152, 0.2492], ["Mg", 0.0283, 0.0681, 0.3048], ["O", 0.8078, 0.8211, 0.1257], ["O", 0.9566, 0.8502, 0.8838], ["O", 0.2175, 0.1623, 0.7228], ["O", 0.8912, 0.4915, 0.1329], ["O", 0.3657, 0.6729, 0.1717], ["Zr", 0.9008, 0.3358, 0.2161], ["O", 0.1919, 0.2411, 0.0334], ["Mg", 0.2293, 0.9572, 0.1762], ["O", 0.9921, 0.4248, 0.3503], ["Zr", 0.2865, 0.1198, 0.9046], ["O", 0.06, 0.0041, 0.145], ["O", 0.9992, 0.6923, 0.1224], ["Zr", 0.5024, 0.3084, 0.051], ["O", 0.8383, 0.6374, 0.9316], ["O", 0.4781, 0.8504, 0.4789], ["O", 0.6867, 0.4884, 0.7292], ["Zr", 0.9003, 0.7236, 0.7788], ["Mg", 0.3149, 0.5621, 0.5589], ["O", 0.2321, 0.2673, 0.5068], ["O", 0.3808, 0.9077, 0.2569], ["Mg", 0.8494, 0.9955, 0.8439], ["O", 0.8872, 0.022, 0.0113], ["Mg", 0.8538, 0.4204, 0.7027], ["O", 0.2095, 0.08, 0.2997], ["O", 0.7732, 0.1546, 0.8099], ["O", 0.3912, 0.4587, 0.0792], ["O", 0.0441, 0.0809, 0.4783], ["O", 0.2311, 0.6771, 0.6594], ["Mg", 0.8855, 0.378, 0.4755], ["Mg", 0.156, 0.4145, 0.3904], ["Mg", 0.7287, 0.0753, 0.05], ["Mg", 0.8643, 0.1715, 0.6592], ["O", 0.9, 0.528, 0.5686], ["Mg", 0.5776, 0.6293, 0.6772], ["O", 0.756, 0.8453, 0.4779], ["O", 0.2492, 0.4238, 0.7886], ["Zr", 0.4523, 0.6287, 0.0088], ["O", 0.3967, 0.5963, 0.397], ["O", 0.6087, 0.7828, 0.2588], ["O", 0.5556, 0.3374, 0.4551], ["Zr", 0.6309, 0.8436, 0.0743], ["Mg", 0.6931, 0.2142, 0.4478], ["O", 0.8607, 0.2331, 0.0689], ["O", 0.7711, 0.3062, 0.5857], ["Mg", 0.0592, 0.6092, 0.6044], ["O", 0.6169, 0.1853, 0.977], ["O", 0.1697, 0.8267, 0.0729]]}, "structure_after_r2scan": {"lattice_angstrom": [[11.144, 0.009, 0.054], [0.009, 11.648, 0.013], [0.054, 0.013, 11.384]], "sites_fractional": [["O", 0.9524, 0.7648, 0.6019], ["O", 0.6508, 0.4055, 0.0107], ["O", 0.5286, 0.2702, 0.7201], ["Mg", 0.2374, 0.2318, 0.2075], ["O", 0.7814, 0.0676, 0.5332], ["Zr", 0.5879, 0.1359, 0.7993], ["Mg", 0.8146, 0.6505, 0.1078], ["O", 0.2918, 0.3623, 0.3062], ["Zr", 0.4684, 0.0544, 0.2701], ["Zr", 0.0289, 0.1446, 0.0451], ["Zr", 0.1741, 0.655, 0.0982], ["O", 0.4415, 0.2093, 0.1907], ["O", 0.0454, 0.222, 0.22], ["O", 0.7414, 0.7005, 0.7183], ["O", 0.4572, 0.4896, 0.6196], ["Zr", 0.9163, 0.9515, 0.5232], ["Mg", 0.5437, 0.8884, 0.8229], ["Zr", 0.2276, 0.0894, 0.4808], ["O", 0.4464, 0.0436, 0.8506], ["Zr", 0.9767, 0.8708, 0.0641], ["O", 0.1629, 0.4743, 0.5553], ["Mg", 0.9617, 0.5082, 0.9612], ["Mg", 0.9847, 0.5825, 0.2703], ["Mg", 0.3984, 0.2815, 0.4195], ["O", 0.9268, 0.9312, 0.3463], ["O", 0.7886, 0.2965, 0.326], ["O", 0.4762, 0.8094, 0.9768], ["O", 0.8527, 0.6683, 0.3484], ["Mg", 0.6156, 0.3673, 0.6145], ["O", 0.6148, 0.0608, 0.3767], ["O", 0.6345, 0.6533, 0.0463], ["O", 0.8489, 0.4185, 0.87], ["Mg", 0.2523, 0.3919, 0.9733], ["O", 0.2192, 0.9476, 0.5769], ["O", 0.4048, 0.1134, 0.4355], ["O", 0.6376, 0.6132, 0.5093], ["Zr", 0.323, 0.824, 0.6577], ["O", 0.1059, 0.0736, 0.9034], ["Mg", 0.4332, 0.4077, 0.7751], ["O", 0.479, 0.77, 0.7187], ["O", 0.6005, 0.9954, 0.6851], ["Mg", 0.1256, 0.008, 0.7399], ["O", 0.2541, 0.8967, 0.7994], ["O", 0.5085, 0.5451, 0.861], ["O", 0.0264, 0.5994, 0.7774], ["Zr", 0.8011, 0.67, 0.5203], ["Mg", 0.1964, 0.5877, 0.8214], ["Mg", 0.3036, 0.8584, 0.9584], ["Mg", 0.7924, 0.8262, 0.306], ["O", 0.9949, 0.3006, 0.6817], ["O", 0.1623, 0.5765, 0.254], ["O", 0.9527, 0.0104, 0.6947], ["Zr", 0.4482, 0.7585, 0.3284], ["O", 0.3977, 0.2826, 0.9216], ["Mg", 0.5282, 0.5031, 0.4548], ["Mg", 0.7721, 0.2823, 0.9315], ["O", 0.3094, 0.0184, 0.0413], ["O", 0.5975, 0.9971, 0.1504], ["Zr", 0.1663, 0.3193, 0.6701], ["Zr", 0.6149, 0.9551, 0.5179], ["O", 0.6835, 0.9325, 0.9267], ["O", 0.2887, 0.6734, 0.9405], ["Zr", 0.6992, 0.5282, 0.8917], ["O", 0.1315, 0.516, 0.9928], ["Mg", 0.3296, 0.5162, 0.2502], ["Mg", 0.0271, 0.0683, 0.3067], ["O", 0.8047, 0.8237, 0.1281], ["O", 0.954, 0.8537, 0.8884], ["O", 0.2256, 0.1624, 0.727], ["O", 0.891, 0.4968, 0.1355], ["O", 0.3693, 0.6721, 0.172], ["Zr", 0.9069, 0.3403, 0.2098], ["O", 0.1954, 0.2421, 0.034], ["Mg", 0.2273, 0.9551, 0.1765], ["O", 0.9916, 0.4259, 0.3476], ["Zr", 0.2905, 0.1237, 0.9081], ["O", 0.0582, 0.0039, 0.15], ["O", 0.9954, 0.6982, 0.1244], ["Zr", 0.5054, 0.3102, 0.055], ["O", 0.8424, 0.6358, 0.9336], ["O", 0.4646, 0.8495, 0.4852], ["O", 0.6842, 0.4785, 0.7246], ["Zr", 0.9033, 0.7249, 0.7846], ["Mg", 0.3137, 0.5578, 0.5561], ["O", 0.2284, 0.2645, 0.5077], ["O", 0.3747, 0.9018, 0.2598], ["Mg", 0.8564, 0.0005, 0.8462], ["O", 0.8836, 0.0309, 0.0166], ["Mg", 0.8573, 0.4165, 0.6976], ["O", 0.2203, 0.0805, 0.2999], ["O", 0.7765, 0.155, 0.8057], ["O", 0.3932, 0.4595, 0.0792], ["O", 0.0406, 0.0842, 0.4779], ["O", 0.2331, 0.676, 0.6505], ["Mg", 0.8649, 0.393, 0.4595], ["Mg", 0.1521, 0.3981, 0.4027], ["Mg", 0.7149, 0.0647, 0.0434], ["Mg", 0.8706, 0.1714, 0.6532], ["O", 0.8987, 0.5276, 0.5648], ["Mg", 0.5718, 0.6228, 0.68], ["O", 0.7504, 0.846, 0.4858], ["O", 0.252, 0.4237, 0.7935], ["Zr", 0.4523, 0.6284, 0.0079], ["O", 0.3951, 0.5949, 0.3972], ["O", 0.607, 0.7841, 0.263], ["O", 0.5585, 0.3386, 0.4496], ["Zr", 0.6244, 0.8409, 0.0756], ["Mg", 0.6944, 0.2088, 0.439], ["O", 0.8878, 0.2555, 0.052], ["O", 0.7767, 0.3035, 0.5762], ["Mg", 0.06, 0.6066, 0.6047], ["O", 0.622, 0.1891, 0.9781], ["O", 0.1682, 0.8287, 0.0722]]}, "run_times": ["r²SCAN and HSE06 on the channel in our DFT code, 2 runs (3 to 12 atoms): 8 to 30 s each on 16 vCPUs (AMD EPYC, Intel Xeon).", "melt, quench and vibrations of the glass with PET-MAD, 6 runs (113 atoms): 1,947 to 2,046 s each on 4 vCPUs (AMD EPYC).", "r²SCAN relaxation of the glass in our DFT code, 6 runs (113 atoms): 136 to 338 s each on 16 vCPUs (AMD EPYC, Intel Xeon).", "levels of the glass in our DFT code, once with HSE06 and twice with dielectric-dependent PBE0, 6 runs (113 atoms): 216 to 600 s each on 16 vCPUs (AMD EPYC, Intel Xeon).", "melt and quench of the film with PET-MAD, 16 runs (137 atoms): 1,889 to 3,010 s each on 4 vCPUs (AMD EPYC).", "relaxation of the sheet on the film with PET-MAD and D3, 16 runs (173 atoms): 485 to 681 s each on 4 vCPUs (AMD EPYC).", "r²SCAN+rVV10 relaxation of the stack in our DFT code, 16 runs (173 atoms): 61 to 144 s each on 16 vCPUs (AMD EPYC, Intel Xeon)."]}